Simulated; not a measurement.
{"formula": "Ca5MgCu2", "space_group": "Immm", "property": "electric field gradients and quadrupole couplings", "method": {"name": "r²SCAN", "program": "dft", "known_error": "In our tests on 74 crystals, 83 quadrupole couplings of various elements lay typically 10% from the measured ones, and within 25% four times in five, though small ones can be far off."}, "notes": ["The gradients are for atoms at rest. Vzz is the tensor's principal value of largest size. A coupling is the size of eQVzz/h, for the isotope's tabulated quadrupole moment Q (Stone, IAEA, INDC(NDS)-0833, 2021). A site's number counts its element's sites in the structure's order."], "caution": "Some of these results are doubtful; see the notes after them.", "values": {"sites": {"Ca1": {"Vzz_1e21_V_per_m2": -2.17, "asymmetry": 0.09, "isotope": "43Ca", "quadrupole_coupling_size_MHz": 2.14, "highest_NQR_line_MHz": 0.458}, "Ca2": {"Vzz_1e21_V_per_m2": -0.81, "asymmetry": 0.63, "isotope": "43Ca", "quadrupole_coupling_size_MHz": 0.795, "highest_NQR_line_MHz": 0.163}, "Mg": {"Vzz_1e21_V_per_m2": -0.26, "asymmetry": 0.76, "isotope": "25Mg", "quadrupole_coupling_size_MHz": 1.26, "highest_NQR_line_MHz": 0.348}, "Cu": {"Vzz_1e21_V_per_m2": -1.06, "asymmetry": 0.52, "Vzz_axis": "along c (towards a neighbouring Ca)", "isotope": "63Cu", "quadrupole_coupling_size_MHz": 5.65, "highest_NQR_line_MHz": 2.95}}}, "structure": {"cell": {"a": 4.122, "b": 7.641, "c": 15.788}, "sites": [["Ca", "2a", 0, 0, 0], ["Ca", "8l", 0, 0.2374, 0.3484], ["Mg", "2d", 0.5, 0, 0.5], ["Cu", "4i", 0, 0, 0.192]], "relaxed_in": "r²SCAN", "starting_structure": "a calculated one from the Alexandria database"}, "ground_state": {"method": "r²SCAN", "program": "dft", "energy_above_hull_meV_per_atom": 112, "magnetic_order": "none"}, "notes_on_the_results": {"notes": ["By Löwdin's projections, Cu's d orbitals hold 9.79 electrons, and dxy + dx²−y² − (dxz + dyz)/2 − dz² is 0.00, with z along the axis of Vzz. These counts move charge from anions to cations, so they compare only between sites with like neighbours, and to about 0.03 electron. A positive imbalance makes Vzz more positive, but uneven p orbitals, which aren't counted, often outweigh it.", "At Ca1, Ca2 and Mg, a coarser mesh of k-points may change the gradient by up to a quarter, or by 0.04 × 10²¹ V/m² where it is small."]}, "run_times": {"this_property": ["r²SCAN single point with electric field gradients, 2 runs (8 atoms): 19 s (800 k-points) and 28 s (1,728 k-points) on 16 vCPUs.", "r²SCAN single point (8 atoms, 384 k-points): 27 s on 4 vCPUs (AMD EPYC).", "Together these used 14 vCPU-minutes."]}}